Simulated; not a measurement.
{"formula": "Cu4HfTe4", "space_group": "I-42m", "property": "surface energy and band edges", "of": {"face": "(1 0 1)", "terminations": ["Cu, with Te at 0.58 Å beneath it as cut", "Te, with Cu at 0.86 Å beneath it as cut"]}, "method": {"name": "r²SCAN+rVV10 on a slab", "program": "dft"}, "notes": ["The slab's two sides differ, so its energy and stress are their means, and any pair of numbers is in the order of the terminations.", "The slab is bare and stoichiometric. A learned potential (PET-OMat) chose its cut.", "The values leave out spin–orbit coupling.", "The remaining notes are on the crystal's structure and ground state.", "r²SCAN+rVV10 puts Cu's and Ag's filled d levels too high, so such a compound's gap is typically 0.6 to 1.1 eV too narrow, and can close."], "caution": "Some of these results are doubtful; see the notes after them.", "structure": {"cell": {"a": 5.973, "c": 12.214}, "sites": [["Cu", "4c", 0, 0.5, 0], ["Cu", "4e", 0, 0, 0.2327], ["Hf", "2a", 0, 0, 0], ["Te", "8i", 0.2357, 0.2357, 0.3721]], "relaxed_in": "r²SCAN+rVV10", "starting_structure": "a calculated one from the Alexandria database", "slab": {"atoms": 36, "thickness_A": 21.5, "surface_cell": {"a": 5.97, "b": 7.43, "gamma": 113.7}}}, "values": {"mean_surface_energy_J_per_m2": null, "ionisation_energy_eV": null, "electron_affinity_eV": null}, "ground_state": {"method": "r²SCAN+rVV10", "program": "dft", "energy_above_hull_meV_per_atom": 54, "magnetic_order": "none"}, "notes_on_the_results": {"notes": ["As cut, the slab has an electric field inside, from a polar cut or from charge that passes between its sides, and it wasn't relaxed. Another termination of this face needn't have one. Such a field tilts a slab's levels, and makes its energy depend on its thickness. So its figures are unreliable, and none is given as a value.", "The cut breaks 9.9 Cu–Te (2.62 to 2.63 Å) bonds per nm², besides 2.5 Cu–Hf (2.99 Å) contacts, for the two new faces together."], "on_the_method": {"known_error": "None applies, since it gives no value."}}, "run_times": {"this_property": ["The learned potential PET-OMat, first guess at the structure, which DFT may not use (9 atoms): 8 s on 4 vCPUs (Intel Xeon).", "The learned potential PET-OMat, screening and relaxations of candidate slabs, 3 runs (at most 128 atoms): from 32 s (1 face) to 5.7 min (12 faces) on 16 vCPUs (AMD EPYC), summing to 7.4 min.", "r²SCAN+rVV10 relaxation in a fixed cell, 2 runs (27 atoms, cell with vacuum): 37 s (9 k-points, 4 steps) and 97 s (6 k-points, 6 steps) on 4 vCPUs (AMD EPYC).", "r²SCAN+rVV10 relaxation in a fixed cell, 5 runs (cell with vacuum): from 15 s (36 atoms, 9 k-points, 2 steps) to 3.2 min (72 atoms, 6 k-points, 4 steps) on 16 vCPUs (Intel Xeon), summing to 9.4 min.", "r²SCAN+rVV10 relaxation in a fixed cell (54 atoms, 6 k-points, cell with vacuum, 5 steps): 6 s on one H100 GPU.", "r²SCAN+rVV10 single point, 11 runs: from 9 s (9 atoms, 4×4×4 k-mesh) to 3.5 min (9 atoms, 1,040 k-points) on 4 vCPUs (Intel Xeon), summing to 10 min.", "r²SCAN+rVV10 single point, 11 runs (cell with vacuum): from 26 s (54 atoms, 3 k-points) to 4.2 min (36 atoms, 80 k-points) on 16 vCPUs, summing to 18 min.", "r²SCAN+rVV10 single point (54 atoms, 6 k-points, cell with vacuum): 4 s on one H100 GPU.", "r²SCAN+rVV10 single point with band energies, 4 runs (cell with vacuum): from 65 s (36 atoms, 16 k-points, bands at 17 k-points) to 6.2 min (72 atoms, 6 k-points, bands at 17 k-points) on 16 vCPUs (Intel Xeon), summing to 16 min.", "r²SCAN+rVV10 single point with band energies, 2 runs (9 atoms, bands at 1 k-point): 9 s (32 k-points) and 11 s (75 k-points) on 4 vCPUs (Intel Xeon).", "HSE06 single point with band energies (9 atoms, 75 k-points, bands at 5 k-points): 54 s on 16 vCPUs (Intel Xeon).", "HSE06 single point, 4 runs (cell with vacuum): from 83 s (27 atoms, 9 k-points) to 6.6 min (54 atoms, 3 k-points) on 16 vCPUs (Intel Xeon), summing to 15 min.", "Together these used 19 vCPU-hours and 10 s of an H100.", "These runs were for 5 cuts of its faces together."]}}